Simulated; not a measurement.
{"formula": "K4ZnAs2", "space_group": "R-3m", "property": "point defect", "of": {"defect": "interstitial H"}, "method": {"name": "HSE06 supercell at one k-point, with the atoms held where r²SCAN+rVV10 left them after a search in PBEsol, and corrected for its size", "program": "VASP 6.6.1, with our DFT code for the band gap and the permittivities, and pydefect 0.10.1 for the correction", "known_error": "Hydrogen's levels were 0.09 eV from measured ones on average in eight semiconductors."}, "notes": ["Charges from +1 to −1 were calculated, in a supercell of 56 atoms whose images lie 11.4 Å apart. There, at one mean-value k-point, away from Γ, VASP relaxed eleven defect structures with PBEsol, and then, with r²SCAN+rVV10, the best at each charge that the defect held. A relaxation stops, often at its first step in the second functional, once it is predicted to gain under 4 meV more in the first or 8 meV in the second, and that gain is counted. One that runs out of steps may have up to 50 meV left. The size correction (after Kumagai and Oba) uses a static permittivity of 6.4 to 10.3 by axis.", "Only its likeliest places were calculated, so a lower one may have been missed. Only the nearest neighbours are listed, so longer bonds may be left out.", "The remaining notes are on the crystal's structure and ground state.", "The gap in r²SCAN+rVV10 is typically 20 to 30% too narrow, by our tests."], "caution": "Some of these results are doubtful; see the notes after them.", "values": {"host_band_gap_eV": 1.43, "stable_charges": null, "transition_levels": [{"charges": "+1/-1", "above_valence_band_eV": null, "below_conduction_band_eV": null}]}, "structure": {"cell": {"a": 5.69, "c": 26.706}, "sites": [["K", "6c", 0, 0, 0.2085], ["K", "6c", 0, 0, 0.3829], ["Zn", "3a", 0, 0, 0], ["As", "6c", 0, 0, 0.0854]], "relaxed_in": "r²SCAN+rVV10", "starting_structure": "a measured one from the Crystallography Open Database"}, "ground_state": {"method": "r²SCAN+rVV10", "program": "our DFT code", "energy_above_hull_meV_per_atom": 0, "magnetic_order": "none"}, "notes_on_the_results": {"notes": ["VASP then ran HSE06 on two of the defect's structures and on the perfect cell, with the atoms held. Those are the states that were stable in r²SCAN or might become so, and the hybrid hasn't tested any other charge. The valence-band top is the perfect cell's highest level, moved by r²SCAN's step from its k-point to the true top, and the gap of 1.4 eV is HSE06's by our DFT code.", "As the Fermi level rises through the gap, the defect's charge seems to go from +1 to −1. (+1/−1) isn't settled: at a charge of 0, the search for a trapped electron found only one that has at most a quarter of its orbital on any one atom, and whose depth this method can't give. Such a carrier can still be a small polaron that one atom shares with its neighbours. By r²SCAN or r²SCAN+rVV10, with the self-interaction taken out, most that we examined had over two thirds of their orbital on seven atoms. Whatever that state's energy, the charges +1 and −1 cross 1.09 eV above the valence-band top and 0.34 eV below the conduction-band bottom, so the donor level is at least that deep. The charge of −1 may not be stable at all, since the state at a charge of 0 may lie lower.", "Counting from the valence-band top, the study from r²SCAN+rVV10's energies, in the same gap, has (+1/−1) unsettled at 0.94 eV.", "At a charge of +1, it has 1 As at 1.54 Å. At a charge of −1, it has 6 K at 2.77 to 3.29 Å."]}, "run_times": {"this_property": ["Our DFT code, r²SCAN single point, 2 runs (7 atoms): 5 s (32 k-points) and 8 s (196 k-points) on 4 vCPUs (AMD EPYC).", "Our DFT code, r²SCAN single point with band energies, 3 runs (7 atoms, 32 k-points): from 6 s (bands at 12 k-points) to 10 s (bands at 47 k-points) on 4 vCPUs (AMD EPYC), summing to 23 s.", "Our DFT code, HSE06 single point (7 atoms, 64 k-points): 46 s on 16 vCPUs (AMD EPYC).", "Our DFT code, r²SCAN single point with band energies (7 atoms, 108 k-points, bands at 4 k-points): 6 s on 4 vCPUs (AMD EPYC).", "Our DFT code, r²SCAN DFPT Γ-point phonons, permittivity and Born charges with their ground state (7 atoms, 108 k-points, further k-points of its own for the field's response): 30 s on 16 vCPUs (AMD EPYC).", "pydefect, finite-size charge corrections, 19 runs: 2 to 3 s each on 4 vCPUs, summing to 42 s.", "Its runs, timed or not, include those on the perfect crystal, and the semilocal search for the defect's structures."]}}